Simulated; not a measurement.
{"formula": "Bi4ZnO9", "space_group": "P2/c", "property": "spin–orbit splittings at the band edges", "method": {"name": "r²SCAN with spin–orbit coupling", "program": "dft", "known_error": "In our tests on 11 semiconductors with no atom heavier than tellurium, r²SCAN's split-off energies were typically 5% under the measured ones (in Carrier and Wei, arXiv:cond-mat/0403409), while its gaps are usually too narrow, and its spin splittings have had only one test against measurement (Sakano et al., arXiv:1205.3005)."}, "notes": ["The bands, and so the gap, were made self-consistent with spin–orbit coupling, with no atom moved.", "The crystal has an inversion, which with time reversal keeps every level twofold, so no band's spins are split.", "Coordinates of k are in the reciprocal axes of the conventional cell.", "The remaining notes are on the crystal's structure and ground state.", "The gap of an oxide of Zn, Cd, In or tetravalent Sn in r²SCAN is often half the real one."], "caution": "The crystal's structure or ground state is in some doubt; see the notes after the results.", "structure": {"cell": {"a": 8.088, "b": 5.689, "c": 11.117, "beta": 127.99}, "sites": [["Bi", "4g", 0.205, 0.1853, 0.0628], ["Bi", "4g", 0.3697, 0.2836, 0.8487], ["Zn", "2e", 0, 0.21, 0.25], ["O", "2f", 0.5, 0.0514, 0.25], ["O", "4g", 0.1211, 0.1455, 0.6118], ["O", "4g", 0.1686, 0.3783, 0.2039], ["O", "4g", 0.2404, 0.0011, 0.4133], ["O", "4g", 0.3099, 0.4538, 0.9993]], "relaxed_in": "r²SCAN", "starting_structure": "a calculated one from the Materials Project"}, "values": {"r²SCAN_gap_without_the_coupling_eV": 1.65, "r²SCAN_gap_with_the_coupling_eV": 1.64, "valence_top_at": "zone-boundary point k = (0.5, 0.5, 0)", "conduction_bottom_at": "near k = (0.31, 0.5, −0.71)", "valence_spin_splitting_meV": 0, "valence_spin_splitting_coefficient_α_eV_Å": 0, "conduction_spin_splitting_meV": 0, "conduction_spin_splitting_coefficient_α_eV_Å": 0}, "ground_state": {"method": "r²SCAN", "program": "dft", "energy_above_hull_meV_per_atom": 64, "magnetic_order": "none"}, "notes_on_the_results": {"notes": ["Without the coupling, neither edge is a threefold level that lies clear of the other bands, so no split-off energy is given.", "The remaining notes are on the crystal's structure and ground state.", "The crystal's relaxation moved far from the starting structure."]}, "run_times": {"this_property": ["r²SCAN+SOC single point with band energies (28 atoms, 24 k-points, with a search for the band edges over many further k-points): 32 s on 16 vCPUs (AMD EPYC)."]}}